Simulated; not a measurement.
{"formula": "VCrPd4", "space_group": "P4/mmm", "property": "orbital make-up of the electronic states", "method": {"name": "r²SCAN, with Löwdin's projections of the states", "program": "our DFT code", "known_error": "In our tests on 61 crystals, our DFT code and VASP agreed within 0.05 eV on a centre and 1 point on a share nine times in ten, but another choice of orbitals often changes a share by 10 to 60% of itself, and typically moves a centre by 0.1 eV, or by 0.3 for an early metal's d and 0.7 for a metal's p."}, "notes": ["Our DFT code projects the states on free atoms' orbitals, made orthogonal by Löwdin's method, and our own script averages over energy, so counts and shares are approximate.", "A shell's centre is the mean energy of the middle 80% of its filled states, over all its element's atoms, and its marks are the means around their 10% and 90% points. Its count includes its share of the bonds, so a formally empty shell has one too.", "Energies are from the Fermi level, and states are counted down to −12 eV, or −17 for V 3d and Cr 3d. A shell may have gaps between its marks, so its centre is a mean and needn't be a level. Weight in a distant band can pull a mark far out, and the centre too.", "Densities of states are of both spins, and are converged to about 5%, except beside narrow peaks and in dips. Those at the Fermi level are averaged over about 0.1 eV, so beside a steep edge they take in its tail.", "The rest of the states lies in shells that aren't named, such as most elements' outer s, or in no orbital, as between the atoms. Most metals' empty p shells aren't projected on, so their neighbours' counts and shares take in part of that weight.", "The remaining notes are on the crystal's structure and ground state.", "r²SCAN puts the magnetic metals Cr, Fe and Co too low in energy beside many of their compounds, so one that has been made can seem unstable, most of all where that element is among its competing phases.", "r²SCAN can give a metal moments that are too large, or that the real one lacks, and can choose the wrong order."], "structure": {"cell": {"a": 2.747, "c": 11.581}, "sites": [["V", "1a", 0, 0, 0], ["Cr", "1d", 0.5, 0.5, 0.5], ["Pd", "2g", 0, 0, 0.3403], ["Pd", "2h", 0.5, 0.5, 0.1612]], "relaxed_in": "r²SCAN", "starting_structure": "a calculated one from the Alexandria database"}, "values": {"filled_shells": {"V 3d": {"electrons_per_atom": 3.8, "centre_eV": -1.63, "lower_mark_eV": -4.3, "upper_mark_eV": -0.2}, "Cr 3d": {"electrons_per_atom": 4.9, "centre_eV": -2.02, "lower_mark_eV": -4.3, "upper_mark_eV": -0.5}, "Pd 4d": {"electrons_per_atom": 9.3, "centre_eV": -3.13, "lower_mark_eV": -4.9, "upper_mark_eV": -1.2}}, "states_at_the_fermi_level_per_eV_per_atom": 0.98, "mean_states_per_eV_per_atom_in_ranges_from_the_fermi_level": {"−1.5 to 0 eV": 1.17, "−0.3 to 0 eV": 0.9, "0 to 0.3 eV": 0.91, "0 to 1.5 eV": 0.6}, "shares_at_the_fermi_level_percent": {"Pd 4d": 37, "V 3d": 32, "Cr 3d": 19, "the rest": 12}, "states_at_the_fermi_level_per_eV_per_atom_of_its_element": {"V 3d": 1.86, "Cr 3d": 1.09, "Pd 4d": 0.55}}, "ground_state": {"method": "r²SCAN", "program": "our DFT code", "energy_above_hull_meV_per_atom": 17, "magnetic_order": "antiferromagnetic"}, "notes_on_the_results": {"notes": ["Within 1.5 eV of the Fermi level the density of states, per eV and atom and averaged over about 0.1 eV, is highest (1.62) at −1.30 eV. Within 1.5 eV of the Fermi level it is lowest (0.38) at +0.65 eV."]}, "run_times": {"this_property": ["Our DFT code, r²SCAN single point with density of states (12 atoms, 243 k-points, 1,734-point k-mesh for the density of states, spin-polarised): 3.6 min on 4 vCPUs (Intel Xeon)."]}}